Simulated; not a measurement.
{"formula": "LiYF4", "space_group": "I4_1/a", "property": "Seebeck coefficient against doping and temperature", "of": {"carriers": "holes"}, "method": {"name": "Boltzmann equation at a constant relaxation time, on r²SCAN's bands with spin–orbit coupling", "program": "The DFT code and BoltzTraP2 26.3.1", "known_error": "In our only tests with gaps over 1 eV in r²SCAN, on three oxides and TiCoSb, whose gaps reach 2.2 eV, it fell short of all 14 measured coefficients, typically by a third."}, "notes": ["BoltzTraP2 interpolated the bands from 80 k-points that symmetry leaves distinct, and misses further points near the edges by about 2 meV.", "Each mass is that of one parabolic band with as many holes and the same conductivity or Seebeck coefficient.", "The values without an axis are for grains of all orientations side by side.", "While one sign of carrier conducts, the coefficient depends on how the relaxation time changes with energy, and not on its length. The second set of values has scattering in proportion to the density of states, which in doped crystals missed measurements by more, nearly always falling short, and sometimes had the wrong sign.", "Doping only moves the Fermi level in the static crystal's bands, which is crude at 10²¹ per cm³. Phonon drag and polarons are left out, and whether the crystal can be so doped or so heated isn't calculated.", "The remaining notes are on the crystal's structure and ground state.", "The gap of a halide in r²SCAN is typically 25 to 35% too narrow, by our tests."], "caution": "Some of these results are doubtful; see the notes after them.", "values": {"net_doping_per_cm3": [1e+18, 1e+19, 1e+20, 1e+21], "seebeck_coefficient_microvolt_per_K": {"300 K": [867, 669, 470, 273], "600 K": [912, 714, 515, 316], "900 K": [937, 739, 540, 342]}, "seebeck_coefficient_with_scattering_by_density_of_states_microvolt_per_K": {"300 K": [826, 628, 431, 239], "600 K": [911, 713, 515, 318], "900 K": [946, 747, 549, 351]}, "seebeck_coefficient_by_axis_microvolt_per_K": {"a": {"300 K": [877, 679, 481, 283], "600 K": [912, 714, 516, 316], "900 K": [937, 738, 540, 341]}, "c": {"300 K": [856, 658, 460, 262], "600 K": [912, 713, 515, 316], "900 K": [938, 740, 541, 342]}}, "conductivity_over_relaxation_time_1e18_per_ohm_m_s": {"300 K": [0.0023, 0.023, 0.23, 2.3], "600 K": [0.0017, 0.017, 0.17, 1.7], "900 K": [0.0014, 0.014, 0.14, 1.4]}, "conductivity_over_relaxation_time_by_axis_1e18_per_ohm_m_s": {"a": {"300 K": [0.0018, 0.018, 0.18, 1.8], "600 K": [0.0014, 0.014, 0.14, 1.4], "900 K": [0.0011, 0.011, 0.11, 1.1]}, "c": {"300 K": [0.0034, 0.034, 0.34, 3.3], "600 K": [0.0024, 0.024, 0.24, 2.4], "900 K": [0.002, 0.02, 0.2, 1.9]}}, "fermi_level_below_the_valence_band_top_eV": {"300 K": [-0.2, -0.14, -0.08, -0.02], "600 K": [-0.45, -0.34, -0.22, -0.09], "900 K": [-0.72, -0.54, -0.36, -0.18]}, "conductivity_mass_in_electron_masses": {"300 K": [12, 12, 12, 12], "600 K": [16, 16, 16, 17], "900 K": [20, 20, 20, 21]}, "seebeck_mass_in_electron_masses": {"300 K": [18, 18, 18, 18], "600 K": [13, 13, 13, 12], "900 K": [10, 10, 10, 10]}, "highest_power_factor_over_relaxation_time_1e10_W_per_m_K2_s": {"300 K": 17, "600 K": 17, "900 K": 16}, "doping_at_that_power_factor_per_cm3": {"300 K": 1e+21, "600 K": 1e+21, "900 K": 1e+21}, "seebeck_coefficient_at_that_power_factor_microvolt_per_K": {"300 K": 273, "600 K": 316, "900 K": 342}, "gap_of_these_bands_eV": 8.92}, "structure": {"origin_choice": 2, "cell": {"a": 5.158, "c": 10.73}, "sites": [["Li", "4a", 0, 0.25, 0.125], ["Y", "4b", 0, 0.25, 0.625], ["F", "16f", 0.1638, 0.0305, 0.794]], "relaxed_in": "r²SCAN", "starting_structure": "a measured one from the Crystallography Open Database"}, "ground_state": {"method": "r²SCAN", "program": "dft", "energy_above_hull_meV_per_atom": 0, "magnetic_order": "none"}, "notes_on_the_results": {"notes": ["The holes are so heavy that they may hop rather than move in bands, which the calculation assumes.", "The bands have a gap of 8.92 eV, against a gap of 8.92 eV without spin–orbit coupling.", "Within 0.3 eV of their top, the valence bands have maxima at the zone-boundary point k = (0, 0, 1) (one valley, shared by 2 bands), at Γ (one valley, 0.02 eV lower), at Γ (one valley, 0.09 eV lower), at Γ (one valley, 0.17 eV lower) and further off at other points. Here k is in the reciprocal axes of the conventional cell. Valleys with a barrier of under 15 meV between them count as one.", "The highest power factor is sought among the dopings of 10¹⁷ to 10²¹ per cm³ that give the coefficient the carriers' own sign, and leave the Fermi level within 0.5 eV of the gap. At 300, 600 and 900 K it is still rising at one of those limits.", "The remaining notes are on the crystal's structure and ground state.", "Learned potentials relaxed some other structures of this formula and put them higher, and DFT didn't calculate them, so one may still be lower."]}, "run_times": {"this_property": ["r²SCAN+SOC single point with band energies, 3 runs (12 atoms, 75 k-points): from 5 s (bands at 11 k-points) to 13 s (bands at 66 k-points) on 16 vCPUs (AMD EPYC), summing to 27 s.", "BoltzTraP2, band interpolation and Boltzmann transport (12 atoms, 18 bands, 80 irreducible k-points): 9 s on 4 vCPUs (Intel Xeon).", "BoltzTraP2, band interpolation and search for valleys (12 atoms, 18 bands, 80 irreducible k-points): 3 s on 4 vCPUs (Intel Xeon).", "Together these used 8.0 vCPU-minutes."]}}